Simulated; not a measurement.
{"formula": "MgSiO3", "space_group": "C2/c", "property": "band gap's change with temperature", "method": {"name": "the non-adiabatic theory of Allen, Heine and Cardona, with r²SCAN's electrons and harmonic phonons from displaced atoms in a supercell, and a learned potential's thermal expansion", "program": "VASP 6.6.1, with our DFT code for the Born charges, the electronic permittivity and the expansion's effect on the gap; UPET 0.3.1 for the learned potentials; phonopy 4.13.0 to test the phonons; and our own scripts for the force constants, the longest polar waves, Fröhlich's estimate and the expansion", "known_error": "In our tests on tetrahedral group IV, III–V and II–VI semiconductors, 12 slopes near 300 K were typically 12% off measurement, mostly too gentle, and 15 zero-point shifts 40% off (most against the values in Miglio et al., arXiv:2011.12765), mostly too large in size, but other crystals may err far more: in LiH the method missed nearly all of the gap's measured fall from 0 to 300 K."}, "notes": ["Each shift, and each change of the cell, is from the static crystal, whose atoms are at rest. A band edge's shift is positive upward in energy. The edges' wave vectors are the ground state's, and a real or warm crystal may order its valleys otherwise. Excitons, spin–orbit coupling and the phonons' anharmonicity are left out.", "The thermal expansion is by the quasi-harmonic approximation to first order, in the learned potential PET-OMAD, on a structure that the potential relaxed and DFT didn't. Its strains are put on the cell that is given, and DFT gives their effect on the gap.", "Such potentials' expansions are typically 10 to 20% off measurement, and sometimes far more, and they often err on which axis expands more.", "The phonons were calculated in one supercell, of 80 atoms and with one wave vector for its electrons, and interpolated to a mesh of 12×12×16, with a correction for longer polar waves.", "A broadening of the levels by 20 meV leaves the polar phonons' part of the slope unsure by about 20%, and usually too steep.", "Fröhlich's binding, αħω, is what the field of the polar phonons alone would give a carrier at its band edge, and is only for comparison. Its mass is the square of the mean of √m over directions and over the edge's bands, a polar phonon's energy from the edge.", "A band edge's k is in the reciprocal vectors of the cell that is given.", "The gap at 300 K is the ground state's gap plus the shift, so it has that gap's error.", "The remaining notes are on the crystal's structure and ground state.", "A real form can lie above another if it is made at high pressure or temperature. DFT can also misrank two forms, as r²SCAN puts rutile above anatase, and hcp Co above bcc.", "The gap in r²SCAN is typically 20 to 30% too narrow, by our tests."], "values": {"slope_at_300_K_meV_per_K": -0.88, "zero_point_shift_meV": -800, "shift_at_300_K_meV": -925, "change_from_0_to_300_K_meV": -125, "band_gap_at_300_K_in_r²SCAN_eV": 4.64, "by_vibrations_at_a_fixed_lattice": {"slope_at_300_K_meV_per_K": -0.75, "zero_point_shift_meV": -739, "shift_at_300_K_meV": -843}, "by_thermal_expansion": {"slope_at_300_K_meV_per_K": -0.14, "zero_point_shift_meV": -61, "shift_at_300_K_meV": -82}, "valence_edge_at_a_fixed_lattice": {"at": "the zone-boundary point k = (1, 0, 0)", "slope_at_300_K_meV_per_K": 0.44, "zero_point_shift_meV": 484, "shift_at_300_K_meV": 544}, "conduction_edge_at_a_fixed_lattice": {"at": "Γ", "slope_at_300_K_meV_per_K": -0.31, "zero_point_shift_meV": -255, "shift_at_300_K_meV": -299}, "frohlich_coupling": {"hole": 5.4, "electron": 1.9}, "frohlich_binding_meV": {"hole": 466, "electron": 159}, "frohlich_mass_m_e": {"hole": 3.7, "electron": 0.43}, "mean_electronic_permittivity": 2.8, "mean_static_permittivity": 7.2, "mean_polar_phonon_meV": 86, "mean_phonon_meV": 62, "rms_displacement_along_one_axis_pm": {"O": {"0 K": 5.2, "300 K": 7.1}, "Mg": {"0 K": 5.0, "300 K": 7.3}, "Si": {"0 K": 3.9, "300 K": 5.7}}, "volume_change_in_a_learned_potential_percent": {"0 K": 1.13, "300 K": 1.75}, "axes_change_at_300_K_in_a_learned_potential_percent": {"a": 0.58, "b": 0.83, "c": 0.48}}, "measured": ["Measured on MgSiO3 (enstatite, Pbca): band gap 8.8 eV (300 K, normal-incidence specular reflectance).", "Measured on MgSiO3 (Pbca): electronic permittivity 2.76 (along a, 60 K, polarised infrared reflectance).", "Measured on MgSiO3 (Pbca): electronic permittivity 2.66 (along c, 60 K, polarised infrared reflectance).", "Measured on MgSiO3 (phase not stated): static permittivity 6 (ceramic, at 1 MHz).", "Measured on MgSiO3 (enstatite, Pbca): static permittivity 8 (typical rounded value, at MHz to GHz)."], "structure": {"cell": {"a": 9.39, "b": 8.818, "c": 4.993, "beta": 102.45}, "sites": [["Mg", "4e", 0, 0.0958, 0.25], ["Mg", "4e", 0, 0.7286, 0.25], ["Si", "8f", 0.2017, 0.4095, 0.2853], ["O", "8f", 0.1211, 0.2656, 0.1322], ["O", "8f", 0.1218, 0.0916, 0.6408], ["O", "8f", 0.1469, 0.4419, 0.5785]], "relaxed_in": "r²SCAN", "starting_structure": "a calculated one from the Materials Project"}, "ground_state": {"method": "r²SCAN", "program": "our DFT code", "energy_above_hull_meV_per_atom": 9, "band_gap_eV": 5.57, "magnetic_order": "none"}, "notes_on_the_results": {"notes": ["A second learned potential, PET-MAD, gives its own expansion, likewise of a structure that it relaxed, which moves the gap by −60 meV at 0 K and −79 meV at 300 K, with a slope of −0.126 meV/K.", "Halving that mesh moves the shifts at 0 and 300 K by 16 and 12 meV, and the slope by 0.02 meV/K.", "In VASP's runs for the vibrations, the gap between the wave vectors of the ground state's edges is 5.54 eV before any shift.", "The remaining notes are on the crystal's structure and ground state.", "The crystal lies 9 meV per atom above another structure of this formula, a measured one (COD 1548551) in space group P2_1/c."]}, "run_times": {"this_property": ["Our DFT code, r²SCAN single point (20 atoms, 48 k-points): 9 s on 4 vCPUs (AMD EPYC).", "Our DFT code, r²SCAN single point, 7 runs (20 atoms, 196 k-points): 7 to 11 s each on 16 vCPUs (AMD EPYC), summing to 60 s.", "Our DFT code, r²SCAN DFPT permittivity and Born charges with their ground state (20 atoms, 48 k-points, further k-points of its own for the field's response): 8 s on 16 vCPUs (AMD EPYC).", "The learned potential PET-OMAD, relaxation, and quasi-harmonic phonons in supercells (20-atom unit cell): 3.2 min on 16 vCPUs (AMD EPYC).", "Our DFT code, r²SCAN single point with band energies, 7 runs (20 atoms, 48 k-points, bands at 59 k-points): 8 to 11 s each on 16 vCPUs (AMD EPYC), summing to 64 s.", "Our DFT code, r²SCAN single point with band energies, 3 runs (20 atoms, 48 k-points): from 9 s (bands at 1 k-point) to 15 s (bands at 8 k-points) on 4 vCPUs (AMD EPYC), summing to 33 s.", "The learned potential PET-MAD, relaxation, and quasi-harmonic phonons in supercells (20-atom unit cell): 1.8 min on 16 vCPUs (Intel Xeon)."]}}